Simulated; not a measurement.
{"formula": "Bi2OSe2", "space_group": "Cmc2_1", "property": "orbital make-up of the electronic states", "method": {"name": "r²SCAN+rVV10, with Löwdin's projections of the states", "program": "our DFT code", "known_error": "In our tests on 61 crystals, our DFT code and VASP agreed within 0.05 eV on a centre and 1 point on a share nine times in ten, but another choice of orbitals often changes a share by 10 to 60% of itself, and typically moves a centre by 0.1 eV, or by 0.3 for an early metal's d and 0.7 for a metal's p."}, "notes": ["Our DFT code projects the states on free atoms' orbitals, made orthogonal by Löwdin's method, and our own script averages over energy, so counts and shares are approximate.", "A shell's centre is the mean energy of the middle 80% of its filled states, over all its element's atoms, and its marks are the means around their 10% and 90% points. Its count includes its share of the bonds, so a formally empty shell has one too.", "What a shell has below the lowest energy that is counted, as in the 2s bands of N, O and F, is left out, so its count can be short.", "Energies are from the valence-band top, and states are counted down to −12 eV, or −17 for Bi 6s. A shell may have gaps between its marks, so its centre is a mean and needn't be a level. Weight in a distant band can pull a mark far out, and the centre too.", "The shares of the highest filled and the lowest empty state are means over any states that are degenerate with them. Those within 0.3 eV can differ, since a flatter band nearby can outweigh that state.", "The rest of the states lies in shells that aren't named, such as most elements' outer s, or in no orbital, as between the atoms.", "These states are calculated without spin–orbit coupling, which would split Bi 6p and Se 4p, and could mix or swap the make-up of the band edges.", "The remaining notes are on the crystal's structure and ground state.", "Without spin–orbit coupling, the gap in r²SCAN+rVV10 of a compound of Pb, Bi or Po can be far wider than the real one, as it is in PbTe and Bi₂Te₃.", "With spin–orbit coupling a gap in r²SCAN+rVV10 is usually too narrow, so it needn't be nearer the real one than the gap without."], "caution": "The crystal's structure or ground state is in some doubt; see the notes after the results.", "structure": {"cell": {"a": 3.993, "b": 15.716, "c": 7.801}, "sites": [["Bi", "4a", 0, 0.0568, 0], ["Bi", "4a", 0, 0.3316, 0.1551], ["O", "4a", 0, 0.1012, 0.7345], ["Se", "4a", 0, 0.2946, 0.5158], ["Se", "4a", 0, 0.4493, 0.8673]], "relaxed_in": "r²SCAN+rVV10", "starting_structure": "a calculated one from the Alexandria database"}, "values": {"filled_shells": {"Bi 6s": {"electrons_per_atom": 1.9, "centre_eV": -9.8, "lower_mark_eV": -12.6, "upper_mark_eV": -2.8}, "Bi 6p": {"electrons_per_atom": 1.8, "centre_eV": -3.54, "lower_mark_eV": -5.0, "upper_mark_eV": -1.7}, "O 2p": {"electrons_per_atom": 4.9, "centre_eV": -3.27, "lower_mark_eV": -5.8, "upper_mark_eV": -1.4}, "Se 4p": {"electrons_per_atom": 4.6, "centre_eV": -2.11, "lower_mark_eV": -4.9, "upper_mark_eV": -0.6}}, "shares_within_0.3_eV_of_the_valence_band_top_percent": {"Se 4p": 72, "Bi 6s": 13, "O 2p": 10, "Bi 6p": 3, "the rest": 2}, "shares_within_0.3_eV_of_the_conduction_band_bottom_percent": {"Bi 6p": 71, "Se 4p": 10, "O 2p": 3, "Bi 6s": 1, "the rest": 15}, "shares_of_the_highest_filled_state_percent": {"Se 4p": 73, "Bi 6s": 14, "O 2p": 11, "Bi 6p": 2, "the rest": 1}, "shares_of_the_lowest_empty_state_percent": {"Bi 6p": 78, "Se 4p": 5, "O 2p": 2, "Bi 6s": 1, "the rest": 15}}, "ground_state": {"method": "r²SCAN+rVV10", "program": "our DFT code", "energy_above_hull_meV_per_atom": 70, "magnetic_order": "none"}, "notes_on_the_results": {"notes": ["The remaining notes are on the crystal's structure and ground state.", "Another structure of this formula, one from the Materials Project in space group P4/nmm, lies 37 meV per atom below the crystal."]}, "run_times": {"this_property": ["Our DFT code, r²SCAN+rVV10 single point with density of states (10 atoms, 196 k-points, 1,372-point k-mesh for the density of states): 45 s on 16 vCPUs (AMD EPYC)."]}}